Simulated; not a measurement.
{"formula": "AgNiF6", "space_group": "P2_1/c", "property": "lattice thermal conductivity", "of": {"temperature_K": 300}, "method": {"name": "the phonons' Boltzmann equation with three-phonon, four-phonon and isotope scattering but none by spins, and wave-like tunnelling between branches, on forces from r²SCAN+U", "program": "The DFT code, phono3py 4.13 and FourPhonon 1.3, with our own scripts for the force constants", "known_error": "In our test of r²SCAN near 300 K on 44 crystals that are bonded in three dimensions, it lay typically 13% above single crystals' measured values and 50% above polycrystals', and one in ten was off by a factor of 2. None of those was a metal or a magnet, or held hydrogen."}, "notes": ["The crystal is taken as perfectly ordered, and any mixing of its elements on one kind of site, as in a solid solution, would usually lower the conductivity, and greatly if their masses differ widely.", "The conductivity is a mean over directions, for the perfect lattice as it is at 0 K, whether or not that survives to this temperature.", "The force constants were fitted to the forces in 84 randomly displaced supercells, with Born charges found by perturbation theory with PBEsol+U, on the crystal as relaxed in that, with a U of 5 eV on Ag and 6.2 eV on Ni.", "The forces are those of the antiferromagnetic state that was calculated, at 0 K. Heat that the spins carry is left out, and so is their scattering of phonons. That scattering would lower the lattice's part, above all where the spins are disordered. In our test at 300 K, MnF₂, MnO and MnTe, and NiO and Fe₂O₃ with a U, came out at 0.7 to 1.4 times their measured conductivities, but Cr₂O₃ at 3.4 times.", "The strongest bonds set the cubic forces' share, which says little of a loosely held atom.", "The carriers' medians are weighted by the heat that each mode carries, and that of the free path needn't be the product of the other two. These medians follow whichever modes still carry the heat, so more scattering can raise them.", "Branches are counted from the lowest at each wavevector.", "The phonons' mesh has 495 wavevectors, and a listed mode's share of the heat is that of all its equivalent wavevectors together. The modes nearest Γ also stand for the longer waves that the mesh misses, so their shares, and those of the lowest frequencies, depend on the mesh.", "Tunnelling between branches is in the conductivity, and is left out of the shares of the heat and of the medians.", "An element's sites are numbered in the order in which the structure lists them.", "The heat capacity and the diffusivity too are the vibrations' alone.", "Wavevectors q are in the reciprocal axes of the conventional cell.", "The remaining notes are on the crystal's structure and ground state.", "r²SCAN+U can choose the wrong magnetic order, or give one to a crystal that really has none."], "caution": "The crystal's structure or ground state is in some doubt; see the notes after the results.", "values": {"conductivity_W_per_m_K": 7.1, "conductivity_by_axis_W_per_m_K": {"a": 6.8, "b": 7.8, "c": 6.8}, "isotopically_pure_conductivity_W_per_m_K": 7.2, "conductivity_in_100_nm_grains_W_per_m_K": 5.4, "conductivity_by_axis_within_one_100_nm_grain_W_per_m_K": {"a": 5.3, "b": 5.9, "c": 5.1}, "frequency_below_which_heat_is_carried_in_100_nm_grains_cm-1": {"50%": 71, "90%": 164}, "percent_of_heat_by_the_lowest_three_branches_in_100_nm_grains": 65, "lattice_thermal_diffusivity_mm2_per_s": 2.5, "isochoric_heat_capacity_MJ_per_m3_K": 2.82, "heat_carriers": {"median_free_path_nm": 24, "median_speed_km_per_s": 3.1, "median_lifetime_ps": 7.8, "percent_of_heat_capacity_that_carries_half_the_heat": 1.9}, "frequency_below_which_heat_is_carried_cm-1": {"50%": 62, "90%": 137}, "percent_of_heat_by_frequency_cm-1": {"0 to 25": 9, "25 to 50": 28, "50 to 75": 26, "75 to 100": 19, "100 to 125": 7, "125 to 150": 2, "150 to 175": 3, "175 to 200": 1, "200 to 225": 1, "over 225": 5}, "percent_of_heat_by_branch": {"1": 29, "2": 27, "3": 16, "4": 8, "5": 6, "6": 2, "7 to 48": 11}, "modes_that_carry_the_most_heat": [{"branch": 2, "at": "q = (1/11, 1/9, −2/11)", "equivalent_wavevectors": 4, "frequency_cm-1": 26, "speed_km_per_s": 4.2, "lifetime_ps": 26, "percent_of_heat": 1.7}, {"branch": 2, "at": "q = (1/11, 1/9, 1/55)", "equivalent_wavevectors": 4, "frequency_cm-1": 34, "speed_km_per_s": 4.7, "lifetime_ps": 19, "percent_of_heat": 1.7}, {"branch": 1, "at": "q = (1/11, 1/9, 1/55)", "equivalent_wavevectors": 4, "frequency_cm-1": 22, "speed_km_per_s": 2.7, "lifetime_ps": 51, "percent_of_heat": 1.5}, {"branch": 1, "at": "q = (1/11, 1/9, −2/11)", "equivalent_wavevectors": 4, "frequency_cm-1": 20, "speed_km_per_s": 2.3, "lifetime_ps": 66, "percent_of_heat": 1.4}, {"branch": 3, "at": "q = (1/11, 0, 1/55)", "equivalent_wavevectors": 2, "frequency_cm-1": 31, "speed_km_per_s": 5.1, "lifetime_ps": 22, "percent_of_heat": 1.4}, {"branch": 1, "at": "q = (0, 1/9, 1/5)", "equivalent_wavevectors": 4, "frequency_cm-1": 31, "speed_km_per_s": 4.3, "lifetime_ps": 17, "percent_of_heat": 1.3}, {"branch": 2, "at": "q = (0, 1/9, 1/5)", "equivalent_wavevectors": 4, "frequency_cm-1": 36, "speed_km_per_s": 4.6, "lifetime_ps": 14, "percent_of_heat": 1.2}, {"branch": 1, "at": "q = (1/11, 0, −2/11)", "equivalent_wavevectors": 2, "frequency_cm-1": 22, "speed_km_per_s": 4.1, "lifetime_ps": 29, "percent_of_heat": 1.1}], "heat_capacity_weighted_anharmonic_linewidth_percent_of_frequency": 2.7, "cubic_forces_at_classical_thermal_displacements_percent_of_harmonic": 20, "four_phonon_percent_of_heat_carrying_phonons_scattering": 7, "tunnelling_percent_of_conductivity": 7}, "structure": {"cell": {"a": 4.963, "b": 5.297, "c": 9.157, "beta": 124.58}, "sites": [["Ag", "2a", 0, 0, 0], ["Ni", "2d", 0.5, 0, 0.5], ["F", "4e", 0.1233, 0.1669, 0.433], ["F", "4e", 0.2788, 0.7, 0.436], ["F", "4e", 0.3862, 0.0362, 0.2601]], "relaxed_in": "r²SCAN+U (U = 2.4 eV on Ni)", "starting_structure": "a calculated one from the Alexandria database"}, "ground_state": {"method": "r²SCAN+U", "program": "dft", "energy_above_hull_meV_per_atom": 34, "magnetic_order": "antiferromagnetic"}, "notes_on_the_results": {"notes": ["The conductivity would be 8% higher without four-phonon scattering, and 1% lower in the relaxation-time approximation.", "Our own correction for the longest sound waves, which phono3py's mesh samples poorly, gives 9% of the conductivity.", "The grains' walls are taken to scatter every phonon. The conductivity in grains includes 0.49 W/(m K) of tunnelling, which was calculated again with the walls' scattering added to the modes' widths. The values by axis within one grain include tunnelling.", "Tunnelling isn't calculated again for the mean values without four-phonon scattering and with one isotope of each element, but is held at 0.49 W/(m K).", "By the fitted force constants, the lowest optical mode at Γ is 67 cm⁻¹, moving the atoms mostly along b, with 44% of its kinetic energy on Ag, 34% on F (17% on F1 and 16% on F2) and 22% on Ni; and the lowest mode of the waves that double the cell, at q = (0, 0, 1/2), is 34 cm⁻¹, moving the atoms mostly along b, with 41% of its kinetic energy on F (15% on F2 and 14% on F1), 38% on Ag and 21% on Ni. Under 40 cm⁻¹ the fit can be off by tens of cm⁻¹, and can hide a weak instability. A mode can be low because its atoms are heavy, so these shares needn't show which atom is held most loosely.", "A separate calculation of its harmonic spectrum, by frozen waves, found no imaginary mode at its own wavevectors.", "The remaining notes are on the crystal's structure and ground state.", "Another structure of this formula, one built by analogy with a form of AgPdF₆, in space group P-1, lies 8 meV per atom below the crystal.", "Against the structure on which the magnetic orders were first compared, the lowest one's relaxation strains the crystal by up to 2.4% and shifts atoms by up to 0.08 Å.", "The crystal has moments on Ag, which has no U, and in our tests on such compounds the gap in r²SCAN+U was typically a third of HSE06's."]}, "run_times": {"this_property": ["Drawing of randomly displaced supercells: 2 s on 4 vCPUs (AMD EPYC).", "r²SCAN+U single point, 90 runs (spin-polarised): from 17 s (48 atoms, 12 k-points) to 2.1 min (80 atoms, 18 k-points) on 16 vCPUs, summing to 70 min.", "PBEsol+U single point, 4 runs (16 atoms, spin-polarised): from 12 s (24 k-points, light settings) to 35 s (60 k-points) on 4 vCPUs (Intel Xeon), summing to 93 s.", "PBEsol+U single point, 2 runs (16 atoms, spin-polarised): 12 s (200 k-points) and 13 s (192 k-points) on 16 vCPUs (AMD EPYC).", "PBEsol+U search for the lowest filling of the orbitals, 2 runs (16 atoms, 12 k-points, spin-polarised, light settings): 11 to 14 s each on 4 vCPUs (Intel Xeon).", "PBEsol+U relaxation (16 atoms, 96 k-points, spin-polarised, 8 steps): 32 s on 16 vCPUs (Intel Xeon).", "PBEsol+U single point with band energies, 3 runs (16 atoms, 200 k-points, spin-polarised): from 14 s (bands at 15 k-points) to 40 s (bands at 329 k-points) on 16 vCPUs, summing to 79 s.", "PBEsol+U DFPT permittivity and Born charges with their ground state (16 atoms, 200 k-points, 486-point k-mesh for the density and further k-points of its own for the field's response, spin-polarised): 7.1 min on 32 vCPUs (Intel Xeon).", "phono3py and FourPhonon, phonon Boltzmann transport with three-phonon scattering and randomly sampled four-phonon processes, after a fit of force constants to given forces (16 atoms, 495 three-phonon q-points): 6.3 min on 16 vCPUs (Intel Xeon).", "Together these used 25 vCPU-hours."]}}